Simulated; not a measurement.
{"formula": "As2SeS2", "space_group": "P2_1/c", "property": "Raman spectrum", "method": {"name": "harmonic modes at Γ, from force constants by displacements in r²SCAN+rVV10, and Born charges and Raman tensors by perturbation theory in r²SCAN, with Placzek's formula for a powder's areas at 532 nm and 300 K, off resonance", "program": "The DFT code, with our own scripts for the modes, their symmetries and their areas", "known_error": "In our tests on 40 insulators, half of 110 measured Raman lines were met within 1.4%, and nine in ten within 7%; the line of largest area was the one that is measured strongest in 8 of 10 crystals (whose spectra we took from memory), and no efficiency was set against a measured one."}, "notes": ["Strongest means of largest area. Widths aren't calculated, and a narrow line may stand taller.", "Only a few kinds of bond are examined in naming a mode's motion, so it may also stretch others.", "The remaining notes are on the crystal's structure and ground state.", "The gap in r²SCAN+rVV10 is typically 20 to 30% too narrow, by our tests."], "caution": "Some of these results are doubtful; see the notes after them.", "structure": {"cell": {"a": 4.483, "b": 9.458, "c": 11.921, "beta": 107.48}, "sites": [["As", "4e", 0.053, 0.1288, 0.2785], ["As", "4e", 0.2881, 0.673, 0.9833], ["Se", "4e", 0.1802, 0.0825, 0.6633], ["S", "4e", 0.0602, 0.7044, 0.5987], ["S", "4e", 0.3688, 0.6313, 0.3831]], "relaxed_in": "r²SCAN+rVV10", "starting_structure": "a calculated one from the Alexandria database"}, "values": {"lines_allowed_by_symmetry": 30, "strongest_line_cm-1": 74, "strongest_line_percent_of_area": 17, "strongest_line_efficiency_1e-9_per_cm_per_sr": 6200, "total_efficiency_1e-9_per_cm_per_sr": 36000, "lines": [{"frequency_cm-1": 44, "symmetry": "Ag", "area_percent_of_strongest": null, "kinetic_energy_and_motion": "As 54%, Se 25%, S 22%"}, {"frequency_cm-1": 51, "symmetry": "Bg", "area_percent_of_strongest": 17, "kinetic_energy_and_motion": "As 46%, Se 34%, S 20%"}, {"frequency_cm-1": 62, "symmetry": "Ag", "area_percent_of_strongest": 2, "kinetic_energy_and_motion": "As 44%, S 29%, Se 27%"}, {"frequency_cm-1": 70, "symmetry": "Ag", "area_percent_of_strongest": 8, "kinetic_energy_and_motion": "As 54%, S 24%, Se 22%"}, {"frequency_cm-1": 74, "symmetry": "Ag", "area_percent_of_strongest": 100, "kinetic_energy_and_motion": "As 65%, Se 20%"}, {"frequency_cm-1": 77, "symmetry": "Bg", "area_percent_of_strongest": 12, "kinetic_energy_and_motion": "As 65%, S 27%"}, {"frequency_cm-1": 85, "symmetry": "Bg", "area_percent_of_strongest": "<1", "kinetic_energy_and_motion": "Se 66%, As 24%"}, {"frequency_cm-1": 91, "symmetry": "Ag", "area_percent_of_strongest": 4, "kinetic_energy_and_motion": "Se 46%, As 34%, S 20%"}, {"frequency_cm-1": 92, "symmetry": "Bg", "area_percent_of_strongest": 3, "kinetic_energy_and_motion": "As 57%, Se 27%, S 17%"}, {"frequency_cm-1": 101, "symmetry": "Bg", "area_percent_of_strongest": 20, "kinetic_energy_and_motion": "S 43%, As 40%, Se 17%"}, {"frequency_cm-1": 111, "symmetry": "Ag", "area_percent_of_strongest": 17, "kinetic_energy_and_motion": "S 75%"}, {"frequency_cm-1": 123, "symmetry": "Bg", "area_percent_of_strongest": 5, "kinetic_energy_and_motion": "As 57%, S 23%, Se 20%"}, {"frequency_cm-1": 131, "symmetry": "Ag", "area_percent_of_strongest": 58, "kinetic_energy_and_motion": "As 51%, Se 26%, S 23%"}, {"frequency_cm-1": 138, "symmetry": "Bg", "area_percent_of_strongest": 2, "kinetic_energy_and_motion": "S 57%, As 39%"}, {"frequency_cm-1": 148, "symmetry": "Bg", "area_percent_of_strongest": "<1", "kinetic_energy_and_motion": "As 44%, S 39%, Se 17%"}, {"frequency_cm-1": 163, "symmetry": "Ag", "area_percent_of_strongest": 1, "kinetic_energy_and_motion": "As 60%, S 25%, Se 15%"}, {"frequency_cm-1": 168, "symmetry": "Bg", "area_percent_of_strongest": 11, "kinetic_energy_and_motion": "S 62%, As 30%"}, {"frequency_cm-1": 188, "symmetry": "Ag", "area_percent_of_strongest": 2, "kinetic_energy_and_motion": "S 63%, As 31%"}, {"frequency_cm-1": 212, "symmetry": "Ag", "area_percent_of_strongest": 72, "kinetic_energy_and_motion": "Se 51%, As 47%"}, {"frequency_cm-1": 219, "symmetry": "Bg", "area_percent_of_strongest": 18, "kinetic_energy_and_motion": "Se 55%, As 43%"}, {"frequency_cm-1": 243, "symmetry": "Ag", "area_percent_of_strongest": 91, "kinetic_energy_and_motion": "As 54%, Se 45%"}, {"frequency_cm-1": 256, "symmetry": "Bg", "area_percent_of_strongest": 1, "kinetic_energy_and_motion": "As 55%, Se 40%"}, {"frequency_cm-1": 291, "symmetry": "Ag", "area_percent_of_strongest": 14, "kinetic_energy_and_motion": "S 75%, As 25%; stretches As–S"}, {"frequency_cm-1": 325, "symmetry": "Bg", "area_percent_of_strongest": 15, "kinetic_energy_and_motion": "S 72%, As 26%; stretches As–S"}, {"frequency_cm-1": 332, "symmetry": "Bg", "area_percent_of_strongest": 10, "kinetic_energy_and_motion": "S 77%, As 22%; stretches As–S"}, {"frequency_cm-1": 334, "symmetry": "Ag", "area_percent_of_strongest": 9, "kinetic_energy_and_motion": "S 77%, As 22%; stretches As–S"}, {"frequency_cm-1": 353, "symmetry": "Ag", "area_percent_of_strongest": 58, "kinetic_energy_and_motion": "S 73%, As 27%; stretches As–S"}, {"frequency_cm-1": 360, "symmetry": "Bg", "area_percent_of_strongest": 4, "kinetic_energy_and_motion": "S 73%, As 27%; stretches As–S"}, {"frequency_cm-1": 371, "symmetry": "Ag", "area_percent_of_strongest": 16, "kinetic_energy_and_motion": "S 78%, As 22%; stretches As–S"}, {"frequency_cm-1": 372, "symmetry": "Bg", "area_percent_of_strongest": 6, "kinetic_energy_and_motion": "S 73%, As 26%; stretches As–S"}], "optical_modes_by_where_symmetry_allows_them": {"Raman": "15Ag + 15Bg", "infrared": "14Au + 13Bu"}, "mean_electronic_permittivity": 8.29}, "ground_state": {"method": "r²SCAN+rVV10", "program": "dft", "energy_above_hull_meV_per_atom": 20, "magnetic_order": "none"}, "notes_on_the_results": {"notes": ["Its lines under 50 cm⁻¹ aren't counted among the strongest, in the shares or in the efficiencies. They lie close to the laser's own line, and their areas go nearly as the inverse square of an unsure frequency. As calculated, and in percent of the strongest line above 50 cm⁻¹, the area is 20 at 44 cm⁻¹.", "The line at 243 cm⁻¹ is 91% as strong as the strongest, so a small error could make them change places.", "For the three strongest lines above 50 cm⁻¹, the sites with at least 15% of the kinetic energy are: As1 (39%), As2 (26%) and Se (20%) in the Ag line at 74 cm⁻¹; As2 (45%) and Se (45%) in the Ag line at 243 cm⁻¹; Se (51%) and As1 (35%) in the Ag line at 212 cm⁻¹. An element's sites are numbered in the structure's order.", "With a least direct gap of only 1.38 eV in r²SCAN+rVV10, the Raman strengths are rough, and in our test a gap of 1.2 eV gave ZnO the wrong strongest line. They grow fast as a gap narrows, so any error in the gap shows in them, and a laser of 2.33 eV that is near the real gap, or above it, gives other strengths, by resonance.", "A separate calculation of its harmonic spectrum, by frozen waves, found no imaginary mode at its own wavevectors.", "The remaining notes are on the crystal's structure and ground state.", "The crystal lies 20 meV per atom above another structure of this formula, one from our own calculations in space group P2_1/c too but with its atoms arranged differently."]}, "run_times": {"this_property": ["r²SCAN+rVV10 finite-difference Γ-point phonons with their ground state (20 atoms, 48 k-points): 5.9 min on 16 vCPUs (AMD EPYC).", "r²SCAN DFPT permittivity and Born charges with their ground state (20 atoms, 48 k-points, further k-points of its own for the field's response): 6 s on one H100 GPU.", "r²SCAN DFPT Raman tensors and χ⁽²⁾ with their ground state (20 atoms, 30 k-points, 96-point k-mesh for the density and further k-points of its own for the field's response): 9.5 min on 16 vCPUs (Intel Xeon).", "Together these used 4.1 vCPU-hours and 6 s of an H100."]}}